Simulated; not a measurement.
{"formula": "Rb3ScNp2Te6", "space_group": "C2/m", "property": "magnetic ground state among collinear orders", "method": {"name": "r²SCAN+rVV10", "program": "dft", "known_error": "On compounds of Ce, Yb and the actinides in our tests, it told rightly whether a magnet has a net moment or is an antiferromagnet in 29 of 41, and gave moments to 30 of 43 that have no magnetic order."}, "notes": ["The moments are spins alone, and a site's is that within a sphere whose radius is about 0.4 of its atom's shortest bond.", "A label such as Te1 counts that element's sites, in the structure's order.", "A partly filled 5f shell has several states in r²SCAN, and a calculation can end in one that is up to 0.1 eV per atom above the lowest, with another gap and another ranking of the magnetic orders.", "The moments on neptunium are the spins alone, without the orbital moment, which opposes the spin and is usually as large or larger. The real moments on neptunium, and their order, may be quite different, or they may vanish.", "Spin–orbit coupling, which is left out, splits the 5f bands of neptunium, and may change the band gap markedly.", "With moments on an open 5f shell, the gap in r²SCAN+rVV10 was typically one to two thirds of HSE06's in our tests, both without spin–orbit coupling, which may narrow them."], "caution": "Some of these results are doubtful; see the notes after them.", "values": {"magnetic_order": "ferromagnetic", "kind_of_order_is_decided_in_this_method": false, "net_moment_μB_per_formula_unit": 8.0, "magnetisation_T": 0.21, "site_moments_μB": {"Sc": 0.03, "Np": 3.85, "Te1": -0.03, "Te2": -0.03}, "list_of_orders": [{"order": "spins opposed in none of the Np–Np pairs at 4.50 Å, half at 4.53 Å and none at 8.79 Å", "energy_meV_per_magnetic_atom": -15.1}, {"order": "spins opposed in none of the Np–Np pairs at 4.50 Å, half at 4.53 Å and all at 8.79 Å", "energy_meV_per_magnetic_atom": -15.1}, {"order": "spins opposed in all of the Np–Np pairs at 4.50 Å, none at 4.53 Å and all at 8.79 Å", "energy_meV_per_magnetic_atom": -14.3}, {"order": "spins opposed in all of the Np–Np pairs at 4.50 Å, none at 4.53 Å and none at 8.79 Å", "energy_meV_per_magnetic_atom": -14.3}, {"order": "parallel spins", "energy_meV_per_magnetic_atom": 0}]}, "structure": {"cell": {"a": 7.803, "b": 13.556, "c": 8.818, "beta": 107.35}, "sites": [["Rb", "2a", 0, 0, 0], ["Rb", "4g", 0, 0.3279, 0], ["Sc", "2d", 0, 0.5, 0.5], ["Np", "4h", 0, 0.1656, 0.5], ["Te", "4i", 0.2512, 0, 0.7028], ["Te", "8j", 0.2245, 0.3419, 0.7003]], "relaxed_in": "r²SCAN+rVV10", "starting_structure": "a calculated one from the Alexandria database"}, "ground_state": {"method": "r²SCAN+rVV10", "program": "dft", "energy_above_hull_meV_per_atom": 11}, "notes_on_the_results": {"notes": ["By their coarse meshes of k-points, the list's energies can be several meV off.", "The magnetic order is undecided, since the states that were compared may fill their orbitals differently. The values are for the one that ends lowest.", "This is the lowest state found from 12 collinear starts. The list's distances and energies, per Np, are from rougher runs with fewer k-points, on the structure relaxed from parallel spins. With the two compared states relaxed and with the full k-points, the best other state lies 2.3 meV per Np higher. The gap depends on the magnetic order: on the k-points of the final runs in r²SCAN+rVV10, an order with opposed spins at +2.3 meV per Np has a gap about 0.3 eV wider than the given order's. The list leaves out further states, from −12.8 up.", "The rougher runs and the final ones disagree by far more than their k-points explain, so they probably reached different fillings of the orbitals. So the differences from parallel spins in the list aren't couplings of the spins, and the order is in doubt.", "Its bands and formation energy have no values with spin–orbit coupling, since the further runs for that didn't find the crystal's gap again, even without the coupling.", "The sizes of their spin moments in μB with the coupling, and in brackets without it, are: Np 3.70 (3.83), net 7.75 (8.00) per formula unit."]}}